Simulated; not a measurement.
{"formula": "Ba3AgIn", "space_group": "Cmcm", "property": "one free layer's structure and bands, and the energy to peel it off the crystal", "method": {"name": "r²SCAN+rVV10", "program": "dft", "known_error": "In our tests its exfoliation energies lay within the wide scatter of measurements for three crystals and 35% under the one measurement for a fourth, and of gapless layers only graphene has been compared, whose work function it put 0.3 eV too low."}, "notes": ["The layer's values leave out spin–orbit coupling.", "The layer was relaxed with about 14 Å of vacuum between its images, keeping its symmetry, and wasn't tested for distortions or unstable vibrations. Its cell is converged to about 0.3% by its stress, with any steps made between relaxations in fixed cells.", "The space group and the ground state are the bulk crystal's, as are the sizes of the errors in the later notes, though their warnings about the method hold for the layer too."], "caution": "Some of these results are doubtful; see the notes after them.", "structure": {"free_layer": {"layer_group_in_its_standard_setting": "p4/nmm", "cell": {"a": 5.902, "b": 5.902, "gamma": 90.0}, "columns": ["element", "x", "y", "height_Å"], "atoms": [["Ba", 0.0, 0.5, -3.98], ["Ba", 0.5, 0.0, -3.98], ["Ba", 0.0, 0.5, 0.0], ["Ba", 0.5, 0.0, 0.0], ["Ba", 0.0, 0.5, 3.98], ["Ba", 0.5, 0.0, 3.98], ["Ag", 0.5, 0.5, -2.106], ["Ag", 0.0, 0.0, 2.106], ["In", 0.0, 0.0, -2.131], ["In", 0.5, 0.5, 2.131]], "relaxed_in": "r²SCAN+rVV10"}, "bulk_crystal": {"cell": {"a": 5.962, "b": 23.367, "c": 5.941}, "sites": [["Ba", "4c", 0, 0.0785, 0.25], ["Ba", "4c", 0, 0.2494, 0.25], ["Ba", "4c", 0, 0.4184, 0.25], ["Ag", "4c", 0, 0.6634, 0.25], ["In", "4c", 0, 0.8403, 0.25]], "relaxed_in": "r²SCAN+rVV10", "starting_structure": "a calculated one from the Alexandria database"}}, "values": {"exfoliation_energy_meV_per_Å2": 39.3, "exfoliation_energy_meV_per_atom": 139, "layer_band_gap_eV": 0.0, "layer_states_at_fermi_level_per_eV_per_atom": 0.73, "layer_work_function_eV": 2.59, "layer_magnetic_order": null, "layer_thickness_between_outermost_nuclei_Å": 7.96, "layer_strain_when_freed_percent": {"least": -1.0, "greatest": -0.6}, "layer_spacing_in_the_crystal_Å": 11.68, "shortest_contact_between_layers_Å": 4.72}, "ground_state": {"method": "r²SCAN+rVV10", "program": "dft", "energy_above_hull_meV_per_atom": 53, "magnetic_order": "antiferromagnetic"}, "notes_on_the_results": {"notes": ["Those differ slightly, which adds to the error of any difference between the runs, and can by itself fail a check.", "The crystal's moments died in the free layer, and its values are without them. But its runs passed through a lower state on the way, so it may well be magnetic, and no order is given.", "The shortest contact between the crystal's layers is Ba–Ba, which may be partly a chemical bond, unlike those in the van der Waals crystals of our tests.", "The remaining notes are on the crystal's structure and ground state.", "Only some starts reach its moments, and DFT often gives such a metal moments that the real one lacks, so this one's may not be real."]}, "run_times": {"this_property": ["r²SCAN+rVV10 single point, 5 runs (20 atoms, 300 k-points, spin-polarised): 2.1 to 15 min each on 16 vCPUs (AMD EPYC), summing to 42 min.", "r²SCAN+rVV10 single point, 4 runs (10 atoms, 100 k-points, spin-polarised, cell with vacuum): 85 s to 2.0 min each on 16 vCPUs (AMD EPYC), summing to 6.6 min.", "r²SCAN+rVV10 single point (10 atoms, 100 k-points, cell with vacuum): 49 s on 4 vCPUs (AMD EPYC).", "r²SCAN+rVV10 relaxation in a fixed cell, 4 runs (10 atoms, 100 k-points, cell with vacuum): from 65 s (3 steps) to 1.7 min (4 steps) on 16 vCPUs (AMD EPYC), summing to 5.2 min.", "r²SCAN+rVV10 single point with band energies (10 atoms, 100 k-points, bands at 40 k-points, cell with vacuum): 28 s on 16 vCPUs (AMD EPYC).", "Together these used 15 vCPU-hours."]}}